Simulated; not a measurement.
{"formula": "Cs4Ru2OCl10", "space_group": "Pbca", "property": "band gap", "method": {"name": "HSE06, without phonons or spin–orbit coupling, but for the values that name the coupling", "program": "dft", "known_error": "In our tests on 13 compounds of Ru, Rh or Os without moments, to which it gave under 2.3 eV, HSE06's gap was always wider than the measured one, by 0.35 eV on average."}, "values": {"band_gap_eV": 1.66, "gap_type": "direct", "valence_top_at": "Γ", "conduction_bottom_at": "Γ", "least_direct_gap_eV": 1.66, "band_gap_with_spin_orbit_eV": 1.58}, "structure": {"cell": {"a": 11.454, "b": 13.817, "c": 12.507}, "sites": [["Cs", "8c", 0.0197, 0.1455, 0.2766], ["Cs", "8c", 0.2122, 0.6378, 0.8966], ["Ru", "8c", 0.0909, 0.5916, 0.5557], ["O", "4a", 0, 0, 0], ["Cl", "8c", 0.0179, 0.0965, 0.7817], ["Cl", "8c", 0.0281, 0.2187, 0.0128], ["Cl", "8c", 0.2086, 0.7146, 0.6297], ["Cl", "8c", 0.2101, 0.6033, 0.4006], ["Cl", "8c", 0.2251, 0.0185, 0.1338]], "relaxed_in": "r²SCAN+rVV10", "starting_structure": "a measured one from the Crystallography Open Database"}, "ground_state": {"method": "r²SCAN+rVV10", "program": "dft", "energy_above_hull_meV_per_atom": 28, "band_gap_eV": 0.84, "magnetic_order": "none"}, "notes_on_the_results": {"notes": ["The gap with spin–orbit coupling is HSE06's, less the 0.08 eV that the coupling takes from the gap in r²SCAN on this structure."]}, "run_times": {"this_property": ["HSE06 single point with band energies (68 atoms, 2 k-points, bands at 6 k-points): 4.2 min on 32 vCPUs (Intel Xeon).", "r²SCAN single point, 2 runs (68 atoms): 13 s (8 k-points) and 69 s (24 k-points) on 16 vCPUs.", "r²SCAN single point with band energies, 2 runs (68 atoms, 24 k-points): 40 s (bands at 19 k-points) and 67 s (bands at 47 k-points) on 16 vCPUs (AMD EPYC).", "r²SCAN+SOC single point with band energies (68 atoms, 8 k-points, with a search for the band edges over many further k-points): 2.8 min on 16 vCPUs (Intel Xeon).", "Together these used 3.8 vCPU-hours.", "Of these, the runs added for a study of the band edges with spin–orbit coupling (methods run: r²SCAN, r²SCAN+SOC) used 95 vCPU-minutes.", "A calculation may also rest on runs that weren't added for it."]}}